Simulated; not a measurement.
{"formula": "Gd5Ru19P12", "space_group": "P-62m", "property": "magnetic ground state among collinear orders", "method": {"name": "r²SCAN", "program": "dft", "known_error": "On compounds whose moments are Gd's in our tests, it told rightly whether a magnet has a net moment or is an antiferromagnet in 74 of 88, and gave a net moment to 14 of the 68 antiferromagnets. Its competing phases and elements may have used any of our builds. Put on one zero, their energies agreed within 0.13 meV per atom in nine of ten, but about one magnetic run in fifty ended in another state."}, "notes": ["The moments are spins alone, and a site's is that within a sphere whose radius is about 0.4 of its atom's shortest bond.", "A label such as Gd1 counts that element's sites, in the structure's order.", "The polarisation is averaged over about 0.1 eV.", "r²SCAN can choose the wrong magnetic order in a metal."], "caution": "Some of these results are doubtful; see the notes after them.", "values": {"magnetic_order": "ferrimagnetic", "kind_of_order_is_decided_in_this_method": false, "net_moment_μB_per_formula_unit": 6.83, "magnetisation_T": 0.15, "site_moments_μB": {"Gd1": -7.03, "Gd2": 7.04, "Ru1": -0.1}, "spin_polarisation_at_fermi_level_percent": 4, "list_of_orders": [{"order": "spins opposed in 5/6 of the Gd2–Gd2 pairs at 3.97 Å, half of the Gd1–Gd2 pairs at 5.70 Å and none of the Gd1–Gd1 pairs at 7.20 Å", "energy_meV_per_magnetic_atom": -1.4}, {"order": "the ground state's order (spins opposed in none of the Gd2–Gd2 pairs at 3.97 Å, all of the Gd1–Gd2 pairs at 5.70 Å and none of the Gd1–Gd1 pairs at 7.20 Å)", "energy_meV_per_magnetic_atom": -1.4}, {"order": "spins opposed in 1/3 of the Gd2–Gd2 pairs at 3.97 Å, 5/6 of the Gd1–Gd2 pairs at 5.70 Å and 1/3 of the Gd1–Gd1 pairs at 7.20 Å", "energy_meV_per_magnetic_atom": -1.2}, {"order": "parallel spins", "energy_meV_per_magnetic_atom": 0}]}, "structure": {"cell": {"a": 12.477, "c": 3.973}, "sites": [["Gd", "2c", "1/3", "2/3", 0], ["Gd", "3g", 0.1835, 0, 0.5], ["Ru", "1a", 0, 0, 0], ["Ru", "3f", 0.5548, 0, 0], ["Ru", "3g", 0.7163, 0, 0.5], ["Ru", "6j", 0.185, 0.8072, 0], ["Ru", "6k", 0.1251, 0.4922, 0.5], ["P", "3f", 0.3739, 0, 0], ["P", "3f", 0.8141, 0, 0], ["P", "6k", 0.1716, 0.6949, 0.5]], "relaxed_in": "r²SCAN", "starting_structure": "a calculated one from the Materials Project"}, "ground_state": {"method": "r²SCAN", "program": "dft", "energy_above_hull_meV_per_atom": 0}, "notes_on_the_results": {"notes": ["By their coarse meshes of k-points, the list's energies can be several meV off.", "The magnetic order is undecided, since the lowest states are too close to rank with confidence. One of them has opposed spins and no net moment, and the values are for another. Spins are parallel out to 5.61 Å, and opposed in all of the Gd1–Gd2 pairs at 5.70 Å and in none of the Gd1–Gd1 pairs at 7.20 Å.", "This is the lowest state found from 14 collinear starts. The list's distances and energies, per Gd, are from rougher runs with fewer k-points, on the structure relaxed from parallel spins. With the full k-points, and relaxed only where that promised a gain, this state lies 1.4 meV per Gd below parallel spins. Relaxing this order promised next to no gain, so its structure is the one to which the parallel start relaxed. The list leaves out further states, from −1.2 up."]}}